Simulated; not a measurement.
{"formula": "Eu2PtSi3", "space_group": "P6/mmm", "property": "Bader charges", "method": {"name": "r²SCAN, with Bader's analysis of the density", "program": "our DFT code", "known_error": "In our tests on over 100 crystals, our DFT code's and VASP's mean charges of an element differed by 0.01 e in the median, and by about 0.3 e at most, in perchlorates, where our DFT code's match a calculation with all the electrons."}, "notes": ["Sites are numbered by element in the order of the structure's list, and are given only where an element's atoms differ by 0.05 e or more.", "A Bader charge is not an oxidation state: in a salt it's usually smaller, and in an alloy it also counts how the atoms share the space.", "Our own script averages the atoms' charges, and gives any maximum of the density on a bond between two like atoms of a non-metal or metalloid to those atoms.", "Electrons between the atoms, as in an electride, count as an atom's unless the density has a maximum there.", "The values leave out spin–orbit coupling.", "The remaining notes are on the crystal's structure and ground state.", "r²SCAN puts Eu's filled 4f levels too high, which narrows the gap of a compound of divalent Eu or closes it, and its volume can be 5% too small. It also binds trivalent Eu too weakly, by about 0.6 eV for each Eu atom beyond its usual error, in our test against measurement.", "r²SCAN can choose the wrong magnetic order in a metal."], "caution": "The crystal's structure or ground state is in some doubt; see the notes after the results.", "structure": {"cell": {"a": 8.231, "c": 4.364}, "sites": [["Eu", "1a", 0, 0, 0], ["Eu", "3f", 0.5, 0, 0], ["Pt", "2d", "1/3", "2/3", 0.5], ["Si", "6m", 0.1659, 0.3318, 0.5]], "relaxed_in": "r²SCAN", "starting_structure": "a guess, made by putting other elements into another crystal's structure, and relaxing or resizing it with learned potentials"}, "values": {"mean_charges_e": {"Eu": 1.4, "Pt": -1.7, "Si": -0.37}, "charges_of_unlike_sites_e": {"Eu1": 1.32, "Eu2": 1.43}, "mean_basin_volumes_Å3": {"Eu": 19.3, "Pt": 27.7, "Si": 20.6}}, "ground_state": {"method": "r²SCAN", "program": "our DFT code", "energy_above_hull_meV_per_atom": 0, "magnetic_order": "ferrimagnetic"}, "notes_on_the_results": {"notes": ["The remaining notes are on the crystal's structure and ground state.", "Spin–orbit coupling takes the ground state's density of states at the Fermi level from 0.81 to 1.10 per eV per atom. So large a change may come from a sharp peak, and is then unreliable."]}, "run_times": {"this_property": ["Our DFT code, r²SCAN single point with Bader charges (12 atoms, 396 k-points, spin-polarised): 46 s on 16 vCPUs (Intel Xeon)."]}}